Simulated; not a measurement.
{"formula": "Cs2RbK2CuSb2", "space_group": "R-3m", "property": "effective masses", "method": {"name": "r²SCAN+rVV10 without spin–orbit coupling or phonons, as the bare bands' conductivity masses, averaged over each edge's carriers at 300 K", "program": "The DFT code and BoltzTraP2 26.3.1", "known_error": "In our tests against HSE06 with spin–orbit coupling, r²SCAN's mean masses were 8% off for the electrons of 12 semiconductors and 13% off for the holes of nine, which were mostly too light."}, "notes": ["A carrier's mass is the harmonic mean over directions.", "The distance to the next band is the least at one k-point, among the states within 0.1 eV of the edge.", "Spin–orbit coupling on its heavy atoms can change the masses markedly.", "Spin–orbit coupling splits a degenerate valence top, and can make the holes' density-of-states mass lighter.", "Coordinates of k are in the reciprocal axes of the conventional cell.", "The remaining notes are on the crystal's structure and ground state.", "The gap in r²SCAN+rVV10 is typically 20 to 30% too narrow, by our tests.", "With spin–orbit coupling a gap in r²SCAN+rVV10 is usually too narrow, so it needn't be nearer the real one than the gap without."], "structure": {"cell": {"a": 6.138, "c": 28.105}, "sites": [["Cs", "6c", 0, 0, 0.142], ["Rb", "3a", 0, 0, 0], ["K", "6c", 0, 0, 0.2856], ["Cu", "3b", 0, 0, 0.5], ["Sb", "6c", 0, 0, 0.4112]], "relaxed_in": "r²SCAN+rVV10", "starting_structure": "a calculated one from the Open Quantum Materials Database"}, "values": {"electron_mass_mₑ": 0.25, "electron_masses_by_direction_mₑ": {"in the ab plane": 0.28, "along c": 0.2}, "electron_density_of_states_mass_mₑ": 0.24, "effective_density_of_conduction_states_at_300_K_per_cm3": 3e+18, "conduction_bottom_at": "Γ", "distance_to_the_next_conduction_band_eV": 0.48, "hole_mass_mₑ": 2.8, "hole_masses_by_direction_mₑ": {"in the ab plane": 4.0, "along c": 1.7}, "hole_density_of_states_mass_mₑ": 6.3, "effective_density_of_valence_states_at_300_K_per_cm3": 4e+20, "valence_top_at": "zone-boundary point k = (0, 0, 1.5)", "distance_to_the_next_valence_band_eV": 0.0}, "ground_state": {"method": "r²SCAN+rVV10", "program": "dft", "energy_above_hull_meV_per_atom": 7, "magnetic_order": "none"}, "notes_on_the_results": {"notes": ["Two bands meet at the valence top, to within 5 meV."]}, "run_times": {"this_property": ["r²SCAN+rVV10 single point with band energies, 2 runs (8 atoms, 32 k-points): 14 s (bands at 28 k-points) and 23 s (bands at 55 k-points) on 4 vCPUs (Intel Xeon).", "r²SCAN+rVV10 single point with band energies, 4 runs (8 atoms, 32 k-points): from 9 s (bands at 176 k-points) to 17 s (bands at 320 k-points) on 16 vCPUs (Intel Xeon), summing to 56 s.", "BoltzTraP2, band interpolation and Boltzmann transport (8 atoms, 6 bands, 413 irreducible k-points): 10 s on 4 vCPUs (AMD EPYC).", "Together these used 18 vCPU-minutes."]}}